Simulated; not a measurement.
{"material": "amorphous Al₈₈Y₆.₄Ni₅.₆", "nominal_atomic_percent": {"Al": 88.0, "Ni": 5.6, "Y": 6.4}, "how_its_cells_were_made": "The learned potential PET-MAD-S 1.6 cooled 6 melts of about 100 atoms (starting temperature 1100 to 1200 K) at 12 to 13 K/ps, with its pressure corrected to DFT's, to 45% of their starting temperature, and then to 300 K in a few ps. VASP, in r²SCAN at one k-point, without spin, then relaxed each glass's atoms and volume at 0 K. So fast a quench leaves more disorder than a real glass has, and the composition may really crystallise or unmix.", "cell": "Number 4 of 6. One cell's values scatter about the glass's.", "atoms_in_the_cell": {"Al": 87, "Ni": 5, "Y": 7}, "structure": {"method": "A learned potential's quench, relaxed in r²SCAN by VASP.", "cubic_cell_side_angstrom": 11.974, "positions_angstrom": {"Al": [[6.97, 8.39, 7.91], [8.18, 11.74, 8.79], [1.02, 0.23, 6.13], [10.92, 10.16, 5.38], [2.86, 3.62, 3.34], [2.37, 7.68, 8.93], [10.43, 10.58, 10.04], [10.66, 5.93, 2.43], [0.6, 2.95, 5.76], [5.67, 7.07, 5.91], [3.91, 10.08, 1.81], [9.67, 1.89, 9.46], [7.28, 2.9, 7.88], [2.88, 4.23, 6.39], [11.92, 0.7, 10.93], [9.23, 3.43, 2.6], [3.42, 6.73, 1.57], [0.24, 5.69, 8.98], [0.77, 10.03, 11.22], [3.25, 1.77, 5.27], [3.74, 11.92, 7.4], [2.39, 1.04, 9.64], [8.06, 3.24, 5.16], [7.82, 8.75, 5.33], [5.42, 5.88, 11.43], [1.55, 11.58, 1.29], [0.18, 3.64, 3.01], [6.14, 10.75, 3.41], [4.5, 4.08, 1.23], [2.85, 6.9, 6.23], [8.15, 0.74, 6.24], [10.45, 4.56, 4.87], [8.85, 0.26, 11.62], [9.96, 5.79, 11.71], [5.15, 8.14, 9.92], [2.75, 5.61, 10.89], [1.39, 1.28, 3.36], [7.56, 1.22, 3.31], [7.47, 4.76, 1.0], [4.44, 5.76, 3.89], [2.99, 8.53, 11.61], [6.15, 3.59, 3.24], [10.44, 11.95, 7.37], [3.78, 10.99, 4.87], [1.59, 5.96, 3.65], [0.71, 11.03, 8.61], [8.72, 10.91, 4.12], [6.14, 10.67, 6.22], [6.26, 1.27, 10.07], [5.68, 8.14, 3.34], [5.75, 8.38, 0.69], [9.61, 4.74, 9.03], [7.61, 6.53, 9.78], [7.09, 3.93, 10.39], [11.61, 3.57, 10.56], [4.4, 3.24, 10.65], [5.67, 10.68, 9.01], [11.09, 1.47, 1.41], [0.48, 7.37, 11.05], [10.87, 10.87, 2.38], [6.72, 2.15, 0.72], [9.97, 2.9, 7.03], [1.9, 9.67, 6.58], [3.09, 10.33, 9.6], [6.3, 11.44, 0.64], [10.14, 7.59, 9.67], [1.23, 10.62, 3.94], [7.82, 5.62, 7.12], [0.13, 1.8, 8.36], [4.56, 2.52, 7.86], [8.18, 7.31, 1.16], [9.51, 9.38, 7.7], [2.12, 3.71, 9.13], [8.29, 9.97, 1.72], [0.95, 5.48, 0.94], [9.95, 7.12, 5.92], [0.41, 5.66, 6.32], [9.89, 8.35, 3.34], [0.47, 8.03, 4.91], [5.79, 1.5, 5.37], [10.41, 8.81, 0.25], [9.2, 2.94, 11.84], [4.31, 8.89, 7.4], [5.64, 4.29, 5.87], [11.95, 8.04, 7.62], [3.89, 0.25, 11.63], [3.06, 8.43, 4.05]], "Ni": [[6.2, 0.66, 7.67], [2.25, 2.01, 7.39], [5.77, 6.21, 1.82], [4.86, 10.06, 11.27], [11.07, 3.94, 0.9]], "Y": [[4.83, 5.57, 8.49], [4.46, 1.12, 2.58], [7.86, 9.42, 10.74], [10.47, 1.26, 4.47], [7.84, 6.0, 3.96], [0.89, 8.47, 1.91], [1.89, 2.58, 0.4]]}}, "density": {"method": "The volume that VASP's r²SCAN gave after the learned potential's quench.", "known_error": "Against 31 measured amorphous metals it was 3% high on average, and its root-mean-square error in a change was 9%.", "g_per_cm3": 3.16}, "resistivity": {"method": "Calculated by the Kubo–Greenwood formula, in r²SCAN without spin, by our plane-wave PAW DFT code, at 500 eV on a shifted 3×3×3 mesh. The formula's delta function is broadened to a half-width of 0.1 eV at 1/e of its height. The conductivity is averaged over the axes. The structure is VASP's relaxed one, with no thermal motion, so the temperature enters only by the Fermi function. Spin–orbit coupling, localisation beyond the cell, and a real sample's impurities, voids and surfaces are left out.", "known_error": "It narrowly missed our bar on 93 measured amorphous metals with under 40% of Mn, Fe and Co. It was about 10% low on average, and the root-mean-square error of the logarithm was 26% (32% among films), against 53% for one constant. By a split made afterwards, the 71 that are based on transition metals give 21% against 28%, with 83% of clearly different pairs in the right order, where our bar is 85%. All ten that measure over 300 µΩ cm came out at 0.4 to 0.7 of that. Only one of the 93 held nitrogen, and none was a boride or phosphide of an early transition metal.", "cautions": ["Some of these results are doubtful; see the notes after them."], "at_300_k_microohm_cm": 57.8, "at_other_broadenings_microohm_cm": {"0.05 eV": 64.7, "0.2 eV": 58.5, "0.4 eV": 60.1}, "notes_on_the_results": {"cautions": ["Among the 16 checked alloys that were calculated at under 100 µΩ cm, one constant did nearly as well as this method (27% against 24%), and so good a conductor can need a larger cell."]}}, "density_of_states": {"method": "Our sums over the same levels, in r²SCAN without spin, by our plane-wave PAW DFT code, each broadened by exp(−x²/s²) with s = 0.15 eV, and counting both spins.", "known_error": "It wasn't checked against measurements. A measured Sommerfeld coefficient is larger than the bare one, by the electrons' coupling to vibrations and spins.", "at_the_fermi_level_per_ev_and_atom": 0.38}, "run_times": ["r²SCAN ground state and Kubo–Greenwood sums in our DFT code (99 atoms): 73 s on 16 vCPUs (AMD EPYC)."]}